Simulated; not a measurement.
{"series": "Pd adatoms at steps of Zn", "what_changes": "the step", "about": "These values are gathered from the members' own records, and the series may have further members that aren't given here. A pair of members is compared in the methods that have both. The methods disagree on it if two put it in opposite orders, each by more than any stated margin, and it's otherwise too close to tell if one is within that margin. Signs are counted likewise. A percentage is null where the mean size is within the margin. Agreement between methods doesn't show that they're right.", "quantities": [{"quantity": "barrier for hopping along the step's foot, in eV", "methods_and_checks": ["Plane-wave PAW in the DFT code. Sites and paths were searched on a learned potential that was corrected to each member's first method, and were converged in every semilocal one, while any hybrid's values are single points. The steps lie only four to six rows apart, and wider terraces weren't tried. That, the slab's thinness and its k-mesh can each move a small value by a large part of itself. A barrier for hopping is the highest saddle on the lowest route that was found from the adatom's lowest site to a copy of it, less that site's energy. Against 5 measured barriers along steps, r²SCAN+rVV10's median error is 35% (0.27 eV), and against 10 measured Ehrlich–Schwoebel barriers it is 0.15 eV (120% of their mean size), with 0.68 eV the worst. PBEsol's are 39% and 136%, and RPBE's 30% and 98%. Always guessing the median measured value would err by 18% and 0.05 eV (44%), so both miss our marks. It was noticed afterwards that one measured descent probably counts from a trap at the step's brink. Counted so, r²SCAN+rVV10's median error falls to 0.10 eV (85%), which still misses. Real steps have kinks, at which descent can be easier."], "members": [{"member": "a B step (with a triangular microfacet) of Zn(0001)", "note": "Its own record lists a doubt, and the adatom is only metastable on the surface.", "r²SCAN+rVV10": 0.14, "PBEsol": 0.176}, {"member": "an A step (with a square microfacet) of Zn(0001)", "note": "Its own record lists a doubt, and the adatom is only metastable on the surface.", "r²SCAN+rVV10": 0.236, "PBEsol": 0.214, "RPBE": 0.173}], "agreement": {"margin": 0.02, "all methods": {"on_each_member's_sign": {"agree": 2, "disagree": 0}, "on_each_pair's_order": {"agree": 1, "disagree": 0}}, "PBEsol against r²SCAN+rVV10": {"on_each_member's_sign": {"agree": 2, "disagree": 0}, "on_each_pair's_order": {"agree": 1, "disagree": 0}, "mean_difference": 0.007, "mean_absolute_difference_as_percent_of_the_mean_size": 15.4, "mean_absolute_difference_in_changes_between_members_as_percent_of_their_mean_size": 60.4}}}, {"quantity": "adsorption energy at the step's foot, in eV", "methods_and_checks": ["Plane-wave PAW in the DFT code. Sites and paths were searched on a learned potential that was corrected to each member's first method, and were converged in every semilocal one, while any hybrid's values are single points. The steps lie only four to six rows apart, and wider terraces weren't tried. That, the slab's thinness and its k-mesh can each move a small value by a large part of itself. An adsorption energy is from the clean slab and the free atom, and is negative where the atom binds. Against 26 measured adsorption energies of metal atoms, nearly all on metals, r²SCAN+rVV10's median error is 26% (0.53 eV; always guessing the measured median gives 15%), and it binds too strongly in 21. That misses our mark of 10%."], "members": [{"member": "a B step (with a triangular microfacet) of Zn(0001)", "note": "Its own record lists a doubt, and the adatom is only metastable on the surface.", "r²SCAN+rVV10": -4.546, "PBEsol": -4.584, "RPBE": -3.468}, {"member": "an A step (with a square microfacet) of Zn(0001)", "note": "Its own record lists a doubt, and the adatom is only metastable on the surface.", "r²SCAN+rVV10": -4.595, "PBEsol": -4.591, "RPBE": -3.465}], "agreement": {"margin": 0.02, "all methods": {"on_each_member's_sign": {"agree": 2, "disagree": 0}, "on_each_pair's_order": {"agree": 0, "disagree": 0, "too_close_to_tell": 1}}, "PBEsol against r²SCAN+rVV10": {"on_each_member's_sign": {"agree": 2, "disagree": 0}, "on_each_pair's_order": {"agree": 0, "disagree": 0, "too_close_to_tell": 1}, "mean_difference": -0.017, "mean_absolute_difference_as_percent_of_the_mean_size": 0.5, "mean_absolute_difference_in_changes_between_members_as_percent_of_their_mean_size": 85.7}, "RPBE against r²SCAN+rVV10": {"on_each_member's_sign": {"agree": 2, "disagree": 0}, "on_each_pair's_order": {"agree": 0, "disagree": 0, "too_close_to_tell": 1}, "mean_difference": 1.1, "mean_absolute_difference_as_percent_of_the_mean_size": 24.2, "mean_absolute_difference_in_changes_between_members_as_percent_of_their_mean_size": 106.1}}}]}